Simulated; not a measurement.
{"formula": "Nb2RhSi2", "space_group": "C2/m", "property": "optical response and colour of a metal", "method": {"name": "r²SCAN", "program": "dft", "known_error": "In our tests on 21 metals, its reflectance near 633 nm missed the measured one by 4 percentage points in the median, but by 19 to 28 in copper, TiN and AuAl₂, and in an earlier test by 38 in VN."}, "notes": ["The spectrum is that of independent particles, without local fields or spin–orbit coupling. The free electrons' damping isn't calculated, but taken as 0.1 eV. The transitions between bands are smeared by 0.1 eV, and their lifetimes, which would smooth peaks and dips, are left out.", "A reflectance is a flat surface's at normal incidence, and the colour is that of its mirror reflection in daylight. They and ε are means over polarisations. The film is free-standing and has that mean ε, and the sunlight is AM1.5G. The sphere is far smaller than the wavelength, and a value for a range is a mean over photon energy.", "The lowest plasmon is taken as the first energy at which ε₁ rises through zero with an ε₂ under 2, or under 5 if that zero is sharp. The strongest peak of energy loss can lie far higher. Over 8 eV ε₁ often grazes zero, so the plasmon can be many eV wide, and another zero could have counted. Its energy hasn't been tested against measurement."], "values": {"unscreened_plasma_energy_of_free_electrons_eV": 2.56, "least_unscreened_plasma_energy_over_polarisations_eV": 2.38, "polarisation_of_plasmon_and_onset": "in the direction in which the crystal conducts best", "lowest_plasmon_eV": 20.57, "interband_onset_eV": null, "reflectance_percent": {"450 nm": 53, "550 nm": 53, "633 nm": 56, "650 nm": 55}, "permittivity_at_633_nm": {"ε1": 5.6, "ε2": 26}, "interband_ε2": {"0.5 eV": 57, "0.75 eV": 43, "1 eV": 39, "1.25 eV": 32, "1.5 eV": 26, "2 eV": 26, "3 eV": 16, "5 eV": 10}, "colour_CIELAB": {"L*": 78, "a*": 2, "b*": 1, "C*": 2}, "sunlight_absorbed_by_an_opaque_piece_percent": 44, "daylight_through_a_10_nm_film_percent": 19, "width_of_hyperbolic_range_eV": 0.0, "absorption_of_a_small_sphere_in_water_um2_per_um3": {"400 to 700 nm": 12, "700 to 1350 nm": 4.1}, "mean_interband_ε2_from_800_to_2500_nm": 38}, "structure": {"cell": {"a": 10.051, "b": 3.74, "c": 9.205, "beta": 119.1}, "sites": [["Nb", "4i", 0.0223, 0, 0.1846], ["Nb", "4i", 0.1904, 0, 0.6009], ["Rh", "4i", 0.2866, 0, 0.1369], ["Si", "4i", 0.3661, 0, 0.933], ["Si", "4i", 0.4745, 0, 0.6137]], "relaxed_in": "r²SCAN", "starting_structure": "a calculated one from the Alexandria database"}, "ground_state": {"method": "r²SCAN", "program": "dft", "energy_above_hull_meV_per_atom": 57, "magnetic_order": "none"}, "notes_on_the_results": {"notes": ["The free electrons' plasma energy is 2.56 eV (2.8 at 47° from c, 2.5 at 18° from a and 2.4 along b). The plasmon is given for light polarised in the direction in which the crystal conducts best. That polarisation's ε₁ first rises through zero at 0.60 eV, but with an ε₂ of 55 that is too damped to count as a plasmon. The lowest zero that is sharp, or has little loss, is the plasmon at 20.57 eV.", "For light polarised in the direction in which the crystal conducts best, the ε₂ of the transitions between bands is already over 1 at 0.3 eV, the lowest energy that is looked at, so no onset is given. A clear window, in which it stays under 1 just above the plasmon, is looked for only where the plasmon lies under 5 eV.", "At 633 nm, by axis, ε is −0.62 + 25i perpendicular to the bc plane, 5.3 + 26i along c and 12 + 28i along b.", "The absorption of a small sphere of it in water has no strong, clear peak between 0.5 and 5 eV, but rises to 43 μm² per μm³ by 5 eV. The sphere's plasmon needs ε₁ near −3.5 and a small ε₂.", "From 6.07 eV to 7.61 eV, ε₁ is negative for one polarisation and positive for another, and that is the widest of several such stretches. But to count as hyperbolic it has to be larger in size than ε₂ in both, and no such range is 0.05 eV wide. Within that stretch it comes nearest at 6.77 eV, where ε is −1.7 + 10i along b and 1.5 + 9.1i at 25° from c."]}, "run_times": {"this_property": ["r²SCAN single point with independent-particle optics (10 atoms, 432 k-points, 216-point k-mesh for the optics, 129 bands, k·p interpolation between the k-points): 30 s on 16 vCPUs (AMD EPYC)."]}}